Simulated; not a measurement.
{"material": "amorphous Sn₆₉Zn₁₆Ga₁₅ oxide", "family": "amorphous oxide semiconductors", "design": {"base": "Sn", "second": "Ga", "second_percent": 15, "third": "Zn", "third_percent": 16, "fourth": null, "fourth_percent": 0}, "nominal_atomic_percent": {"Ga": 5.42, "O": 63.83, "Sn": 24.95, "Zn": 5.79}, "method": "One cell of this glass, which learned potentials quenched from the melt and DFT then relaxed. One cell's values scatter about the glass's. Springs kept the hot anions from pairing. So fast a quench leaves more disorder than a real glass has, and the composition may really crystallise or unmix. VASP then calculated the cells in r²SCAN+rVV10 at one k-point, without spin. A cell counts as relaxed if no force is over 0.15 eV/Å. A learned potential proposes how the ions follow a strain or a field, and directions in which it slides are pinned. That can leave one cell's modulus a fifth too high. The moduli are Voigt's averages, an upper bound. Neighbours are counted within 1.32 times the cation's usual distance to its three nearest anions, and their means are over the cations. The mean bond length averages each kind of bond's median. The formation energy is from the elements' crystals and molecules, whose runs had their own cutoff and k-meshes, with no correction. The electrons' responses are plain r²SCAN's. ε∞ is from our DFT code, by perturbation theory on a 3×3×3 mesh, with the cells as VASP had relaxed them. The ions' part of κ is VASP's, with Born charges from a finite field at one k-point. The spectrum is VASP's, of independent electrons on a 3×3×3 mesh, with the empty bands raised by HSE06's shift. Tauc's line is fitted where α is 30,000 to 200,000 per cm, and no gap is given where it ends well below the cells' lowest transitions. The index is at 633 nm, from our DFT code's ε∞, with that spectrum's dispersion.", "check_against_measurements": {"summary": "Against measurements on dense films and bulk glasses of oxides and oxynitrides, this method's mean error, and its root-mean-square error in a change, were: density 1% low and 5% (45 cases); Young's modulus 18% low and 21% (29 cases); index 1% high and 3% (34 cases); dielectric constant κ 3% low and 37% (76 cases); Tauc gap 13% low and 23% (31 cases, and 1 with no value). Over amorphous materials of all sorts, they were 1% high and 2% for 50 bond lengths, and 1% high and 13% for 53 coordination numbers. No formation energy or thermal conductivity was compared. Those cases had ε∞ from VASP's finite field at one k-point, so the index and κ with our DFT code's ε∞ haven't been compared with measurements.", "properties": {"density": {"bar": "met", "least_change_taken_as_resolved": "12%"}, "Young's modulus": {"bar": "missed, with an error in a change of 21% (23% among films), against a bar of 11% and 64% for predicting no change", "least_change_taken_as_resolved": "26%"}, "refractive index": {"bar": "missed, with an error in a change of 4.1% among films, against a bar of 3.5% and 19% for predicting no change", "least_change_taken_as_resolved": "7%"}, "dielectric constant κ": {"bar": "missed, with an error in a change of 37% (45% among films), against a bar of 15% and 90% for predicting no change", "least_change_taken_as_resolved": "57%"}, "mean bond length": {"bar": "missed, with an error in a change of 2.7% among films, against a bar of 2% and 22% for predicting no change", "least_change_taken_as_resolved": "4%"}, "mean coordination number": {"bar": "missed, with an error in a change of 13% (15% among films), against a bar of 10% and 69% for predicting no change", "least_change_taken_as_resolved": "17%"}}}, "atoms_in_the_cell": {"Ga": 6, "O": 65, "Sn": 25, "Zn": 6}, "density_g_per_cm3": 6.328, "youngs_modulus_gpa": 128.956, "mean_coordination": 5.486, "mean_bond_length_angstrom": 2.029, "formation_energy_ev_per_atom": -1.789, "static_dielectric_constant": 13.286, "refractive_index": 2.09, "bulk_modulus_gpa": 132.137, "shear_modulus_gpa": 48.213, "electronic_dielectric_constant": 4.175, "hse06_gap_between_levels_at_gamma_ev": 2.478, "failures": [], "structure_from_the_learned_potential": {"cubic_cell_side_angstrom": 10.831, "positions_angstrom": {"Ga": [[10.752, 6.233, 8.346], [10.536, 10.361, 5.623], [7.683, 6.675, 7.346], [1.603, 7.829, 10.541], [6.221, 2.274, 2.129], [8.061, 7.826, 4.143]], "O": [[6.524, 3.766, 3.218], [10.808, 7.687, 9.526], [0.546, 1.187, 5.079], [7.894, 5.983, 3.695], [0.547, 7.0, 6.777], [1.129, 4.897, 8.638], [3.774, 7.449, 2.363], [4.891, 2.916, 1.013], [5.194, 1.489, 3.58], [2.614, 0.938, 1.078], [9.444, 2.836, 3.492], [2.595, 7.427, 8.778], [6.268, 8.452, 3.408], [3.284, 4.591, 2.476], [7.291, 9.076, 0.368], [2.562, 2.132, 3.623], [8.242, 4.279, 1.214], [8.548, 6.541, 10.657], [9.971, 9.566, 0.829], [2.336, 2.303, 7.912], [8.17, 8.287, 8.27], [8.689, 10.534, 9.588], [4.592, 3.623, 5.596], [2.422, 6.216, 0.196], [10.242, 3.75, 10.407], [7.49, 3.347, 8.985], [10.176, 2.465, 7.877], [6.522, 10.788, 5.331], [2.399, 3.504, 10.489], [4.472, 1.048, 9.793], [3.687, 0.916, 5.886], [1.377, 4.202, 5.411], [5.502, 1.913, 7.62], [7.02, 1.759, 0.412], [1.965, 9.562, 10.823], [1.412, 9.509, 5.306], [0.375, 5.042, 3.099], [3.842, 9.771, 4.021], [8.663, 7.99, 2.35], [0.865, 2.765, 1.942], [7.418, 0.57, 2.654], [4.578, 8.478, 10.346], [9.634, 4.655, 5.602], [3.008, 9.875, 8.193], [7.119, 5.051, 6.348], [3.615, 8.032, 6.393], [0.179, 9.902, 7.455], [4.966, 6.194, 4.663], [0.753, 7.528, 1.593], [8.876, 0.149, 6.702], [9.038, 5.6, 8.137], [5.114, 10.131, 1.559], [7.61, 2.435, 5.495], [9.758, 1.172, 1.164], [7.579, 7.974, 5.897], [5.794, 6.817, 7.793], [4.928, 4.452, 9.4], [2.006, 6.858, 4.202], [0.583, 1.0, 9.782], [1.015, 10.305, 2.772], [9.38, 10.039, 4.193], [10.093, 7.577, 4.418], [3.363, 5.233, 7.362], [5.646, 9.879, 7.866], [6.057, 6.283, 1.453]], "Sn": [[10.001, 0.554, 8.385], [5.451, 8.175, 1.277], [8.023, 6.186, 1.699], [2.04, 6.135, 2.253], [0.695, 2.99, 4.006], [0.791, 0.143, 0.823], [3.8, 7.784, 4.386], [10.512, 8.764, 2.799], [4.495, 8.32, 8.365], [3.072, 5.171, 9.395], [3.785, 0.855, 7.926], [7.34, 9.705, 6.926], [9.833, 3.147, 1.419], [1.77, 8.606, 7.137], [8.086, 0.086, 0.751], [8.955, 8.433, 10.124], [5.754, 2.657, 9.769], [0.308, 5.94, 5.009], [5.73, 10.382, 3.459], [0.873, 2.968, 9.228], [5.122, 5.351, 6.494], [2.345, 0.275, 4.372], [8.018, 4.18, 4.53], [2.946, 2.816, 1.546], [5.577, 1.889, 5.585]], "Zn": [[5.13, 5.153, 2.93], [3.776, 10.452, 0.135], [8.502, 4.651, 9.941], [2.783, 3.53, 6.479], [8.599, 3.614, 7.353], [8.501, 1.016, 4.285]]}}, "structure_relaxed_by_dft": {"cubic_cell_side_angstrom": 10.813, "positions_angstrom": {"Ga": [[10.734, 6.219, 8.332], [10.512, 10.34, 5.616], [7.669, 6.664, 7.333], [1.597, 7.818, 10.527], [6.221, 2.271, 2.125], [8.039, 7.813, 4.132]], "O": [[6.517, 3.754, 3.229], [10.785, 7.678, 9.512], [0.536, 1.189, 5.074], [7.883, 5.968, 3.687], [0.554, 6.986, 6.761], [1.131, 4.887, 8.63], [3.765, 7.445, 2.351], [4.891, 2.926, 1.008], [5.176, 1.487, 3.569], [2.619, 0.937, 1.095], [9.424, 2.84, 3.485], [2.58, 7.412, 8.763], [6.244, 8.433, 3.409], [3.278, 4.586, 2.48], [7.27, 9.058, 0.364], [2.558, 2.135, 3.621], [8.213, 4.259, 1.207], [8.529, 6.532, 10.639], [9.956, 9.554, 0.824], [2.336, 2.293, 7.901], [8.16, 8.284, 8.256], [8.659, 10.535, 9.572], [4.587, 3.617, 5.567], [2.424, 6.199, 0.2], [10.231, 3.745, 10.391], [7.48, 3.326, 8.97], [10.167, 2.46, 7.858], [6.502, 10.763, 5.328], [2.403, 3.492, 10.47], [4.463, 1.052, 9.781], [3.674, 0.912, 5.876], [1.38, 4.199, 5.392], [5.502, 1.911, 7.603], [7.016, 1.752, 0.404], [1.964, 9.554, 10.812], [1.414, 9.493, 5.3], [0.369, 5.044, 3.072], [3.837, 9.76, 4.01], [8.645, 7.978, 2.336], [0.864, 2.761, 1.936], [7.409, 0.567, 2.653], [4.562, 8.442, 10.327], [9.627, 4.654, 5.594], [2.995, 9.863, 8.179], [7.104, 5.042, 6.325], [3.616, 8.021, 6.381], [0.177, 9.882, 7.456], [4.963, 6.188, 4.656], [0.744, 7.516, 1.589], [8.855, 0.153, 6.693], [9.019, 5.584, 8.12], [5.117, 10.12, 1.551], [7.604, 2.426, 5.494], [9.74, 1.173, 1.169], [7.552, 7.969, 5.885], [5.781, 6.807, 7.782], [4.934, 4.455, 9.392], [2.013, 6.851, 4.195], [0.573, 1.0, 9.777], [1.014, 10.29, 2.775], [9.354, 10.019, 4.18], [10.074, 7.568, 4.416], [3.352, 5.208, 7.35], [5.633, 9.869, 7.87], [6.045, 6.266, 1.453]], "Sn": [[9.984, 0.553, 8.374], [5.444, 8.159, 1.27], [8.008, 6.167, 1.694], [2.041, 6.131, 2.247], [0.687, 2.983, 3.999], [0.794, 0.154, 0.833], [3.807, 7.777, 4.374], [10.488, 8.751, 2.791], [4.483, 8.304, 8.349], [3.072, 5.164, 9.38], [3.787, 0.85, 7.913], [7.322, 9.694, 6.917], [9.816, 3.143, 1.415], [1.765, 8.592, 7.127], [8.075, 0.082, 0.752], [8.938, 8.422, 10.108], [5.745, 2.655, 9.757], [0.314, 5.933, 4.996], [5.724, 10.368, 3.453], [0.877, 2.961, 9.21], [5.108, 5.34, 6.479], [2.341, 0.277, 4.362], [8.008, 4.174, 4.534], [2.95, 2.817, 1.544], [5.571, 1.887, 5.571]], "Zn": [[5.124, 5.13, 2.929], [3.772, 10.433, 0.135], [8.483, 4.644, 9.919], [2.785, 3.499, 6.446], [8.585, 3.594, 7.338], [8.504, 1.023, 4.284]]}}, "run_times": ["r²SCAN response to a field in our DFT code, 4 runs (100 to 102 atoms): 27 to 30 s each on one H100."]}